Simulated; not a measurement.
{"formula": "Fr2VCl5F", "space_group": "I4mm", "property": "a calculation that gave no result", "of": {"calculation": "magnetocrystalline anisotropy", "settings": {"functional": "r2SCAN", "self-consistent": false}}, "method": {"name": "magnetocrystalline anisotropy, for the crystal as relaxed in r²SCAN+U+rVV10 (U = 1 eV on V)", "program": "dft"}, "notes": ["The remaining notes are on the crystal's structure and ground state.", "Nearly all the compounds of Fr from which the hull is built are copies of like elements' compounds, so a missing competing phase is likelier than usual.", "In our tests on five chlorides and bromides, the gap in r²SCAN with a U was up to 1.5 eV too narrow. We have tested no fluoride, whose gap may be several eV too narrow.", "r²SCAN+U+rVV10 can choose the wrong magnetic order, or give one to a crystal that really has none.", "A U can give moments to a compound with one d electron that really has none, as it does the metal SrVO₃, and VO₂, whose ions really pair."], "caution": "The crystal's structure or ground state is in some doubt; see the notes after the results.", "structure": {"cell": {"a": 7.276, "c": 10.082}, "sites": [["Fr", "4b", 0, 0.5, 0], ["V", "2a", 0, 0, 0.2485], ["Cl", "2a", 0, 0, 0.4775], ["Cl", "8c", 0.2281, 0.2281, 0.2494], ["F", "2a", 0, 0, 0.0728]], "relaxed_in": "r²SCAN+U+rVV10 (U = 1 eV on V)", "starting_structure": "a guess, made by putting other elements into another crystal's structure, with its cell estimated from like compounds, by learned potentials and a fit to DFT's volumes"}, "ground_state": {"method": "r²SCAN+U+rVV10", "program": "dft", "energy_above_hull_meV_per_atom": 1, "magnetic_order": "antiferromagnetic", "kind_of_order_is_decided_in_this_method": false}, "notes_on_the_results": {"notes": ["The anisotropy is not settled, since the spins' response to spin–orbit coupling could not be solved in second variation. Self-consistent runs, which don't need that response, weren't made.", "The remaining notes are on the crystal's structure and ground state.", "The magnetic order is undecided, since the lowest states are too close to rank with confidence. The spins lie 7.2 Å or more apart and hardly couple, so they would be paramagnetic at all but the lowest temperatures.", "The gap depends on the order: in r²SCAN+U+rVV10 and on the same k-points, another state, with a net moment of 1.0 μB per formula unit, has a gap that is 0.06 eV narrower."]}, "run_times": {"this_calculation": ["r²SCAN single point with force-theorem magnetic anisotropy, stopped by an error (18 atoms, 32 k-points, spin-polarised): 3.2 min on 16 vCPUs (Intel Xeon).", "r²SCAN single point (18 atoms, 32 k-points, spin-polarised): 2.4 min on 4 vCPUs (Intel Xeon).", "pymatgen, Ewald sums of magnetic dipoles: 1 s on 4 vCPUs (AMD EPYC).", "Together these used 61 vCPU-minutes."]}}